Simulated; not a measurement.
{"formula": "MnPtGa", "space_group": "P-6m2", "property": "relaxed structure and formation energy", "method": {"name": "r²SCAN", "program": "our DFT code", "known_error": "On magnetic metals in our tests, it missed measured formation enthalpies by 0.08 eV per atom and volumes by 2% on average. Its competing phases and elements may have used any of our builds. Put on one zero, their energies agreed within 0.13 meV per atom in nine of ten, but about one magnetic run in fifty ended in another state."}, "notes": ["A learned potential took the relaxation's first steps, and DFT finished it. No distortion of lower symmetry was looked for, except any that an order of spins or orbitals brings, so the crystal may be unstable against one.", "The values with spin–orbit coupling rest on a further run, with no atom moved and the spins started along c. All the others leave it out. In our tests on six compounds, our DFT code and VASP differed by 0.01 eV per atom on average in the coupling's effect on the formation energy.", "The hull is built from a list of measured and predicted phases of these elements, in the same method. Most of those were relaxed by a learned potential and then loosely by DFT, which in a few left the potential's cell as it was.", "In our tests the cohesive energies of 22 transition metals missed by 0.4 eV per atom on average, and a compound carries its elements' errors in proportion.", "The states at the Fermi level are averaged over about 0.1 eV.", "The formation energy is relative to antiferromagnetic δ-Mn (lower in r²SCAN than its usual form), fcc Pt and α-Ga.", "r²SCAN can give a metal moments that are too large, or that the real one lacks, and can choose the wrong order.", "r²SCAN's large moments on Mn made several metals' volumes over 5% too large in our tests."], "caution": "Some of these results are doubtful; see the notes after them.", "values": {"formation_energy_eV_per_atom": -0.584, "energy_above_hull_meV_per_atom": 73, "cohesive_energy_eV_per_atom": 4.5, "band_gap_eV": 0.0, "states_at_fermi_level_per_eV_per_atom": 0.37, "unenhanced_sommerfeld_coefficient_mJ_per_K2_per_mol_of_atoms": 0.87, "density_g_per_cm3": 11.6, "volume_Å3_per_atom": 15.26, "magnetic_order": "ferromagnetic", "kind_of_order_is_decided_in_this_method": true, "net_moment_μB_per_formula_unit": 4.17, "formation_energy_with_spin_orbit_eV_per_atom": -0.57, "band_gap_with_spin_orbit_eV": 0.0, "states_at_fermi_level_with_spin_orbit_per_eV_per_atom": 0.37, "dimensions_of_bonding": 3, "is_polar": false, "nearest_neighbours_Å": {"Pt–Ga": 2.48, "Mn–Mn": 2.86}, "neighbours": {"Mn": "2 Mn at 2.86 Å, 6 Ga at 2.86 Å and 6 Pt at 2.86 Å", "Pt": "3 Ga at 2.48 Å, 2 Pt at 2.86 Å and 6 Mn at 2.86 Å", "Ga": "3 Pt at 2.48 Å, 2 Ga at 2.86 Å and 6 Mn at 2.86 Å"}, "lowest_mixture_of_other_formulas": [{"formula": "Mn2PtGa", "space_group": "P4/mmm", "share_of_atoms": 0.444, "formation_energy_eV_per_atom": -0.538, "structure_is_by_analogy": true}, {"formula": "PtGa2", "space_group": "Fm-3m", "share_of_atoms": 0.333, "formation_energy_eV_per_atom": -0.63, "structure_is_from": "the Materials Project"}, {"formula": "MnPt", "space_group": "P4/mmm", "share_of_atoms": 0.222, "formation_energy_eV_per_atom": -0.76, "structure_is_from": "the Materials Project"}], "energy_above_that_mixture_meV_per_atom": 34}, "measured": ["Measured on MnPtGa (Ni2In type, P63/mmc): saturation moment per atom 0.8767 μB (powder, 4 K, VSM magnetometry).", "Measured on MnPtGa (Ni2In type, P63/mmc): saturation moment per atom 1.05 μB (powder, magnetometry).", "Measured on MnGaPt (P63/mmc): saturation moment per atom 1.1 μB (single crystal, 2 K, SQUID-VSM magnetometry).", "Measured on MnGaPt (P63/mmc): volume 15.08 Å³/atom (diffraction)."], "structure": {"cell": {"a": 4.298, "c": 2.861}, "sites": [["Mn", "1a", 0, 0, 0], ["Pt", "1d", "1/3", "2/3", 0.5], ["Ga", "1f", "2/3", "1/3", 0.5]], "relaxed_in": "r²SCAN", "before_relaxation": {"source": "a calculated one from the Alexandria database", "space_group": "P-6m2", "cell": {"a": 4.315, "c": 2.842}, "sites": [["Mn", "1a", 0, 0, 0], ["Pt", "1d", "1/3", "2/3", 0.5], ["Ga", "1f", "2/3", "1/3", 0.5]]}}, "notes_on_the_results": {"notes": ["The crystal lies 73 meV per atom above another structure of this formula, a measured one (COD 1523336) in space group P6_3/mmc. That structure has a formation energy of −0.656 eV per atom and 15.1 Å³ per atom, and is listed with 6 atoms in its primitive cell. On its own mesh of k-points, that structure's gap is zero in r²SCAN."]}, "run_times": {"relaxation_and_ground_state": ["The learned potential PET-OMat, first guess at the structure, which DFT may not use (3 atoms): 7 s on 4 vCPUs (AMD EPYC).", "Our DFT code, r²SCAN single point, 8 runs (spin-polarised): from 9 s (3 atoms, 768 k-points, light settings) to 54 s (12 atoms, 192 k-points, light settings) on 4 vCPUs (Intel Xeon), summing to 3.3 min.", "Our DFT code, r²SCAN single point (12 atoms, 720 k-points, spin-polarised): 41 s on 16 vCPUs (Intel Xeon).", "Our DFT code, r²SCAN relaxation (3 atoms, 1,053 k-points, spin-polarised, 6 steps): 26 s on 4 vCPUs (Intel Xeon).", "Our DFT code, r²SCAN relaxation, 4 runs (spin-polarised, 5 steps): from 13 s (6 atoms, 567 k-points) to 25 s (3 atoms, 5,888 k-points) on 16 vCPUs (Intel Xeon), summing to 75 s.", "Our DFT code, r²SCAN single point with band energies (3 atoms, 5,888 k-points, bands at 344 k-points, spin-polarised): 97 s on 4 vCPUs (Intel Xeon).", "Our DFT code, r²SCAN single point with density of states (3 atoms, 3,920 k-points, spin-polarised): 58 s on 4 vCPUs (Intel Xeon).", "Our DFT code, r²SCAN+SOC single point with density of states (3 atoms, 3,920 k-points): 27 s on 16 vCPUs (Intel Xeon).", "Together these used 64 vCPU-minutes."]}}